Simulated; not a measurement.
{"formula": "Zr3Pt3In2Al", "space_group": "Amm2", "property": "Bader charges", "method": {"name": "r²SCAN, with Bader's analysis of the density", "program": "our DFT code", "known_error": "In our tests on over 100 crystals, our DFT code's and VASP's mean charges of an element differed by 0.01 e in the median, and by about 0.3 e at most, in perchlorates, where our DFT code's match a calculation with all the electrons."}, "notes": ["A Bader charge is not an oxidation state: in a salt it's usually smaller, and in an alloy it also counts how the atoms share the space.", "Our own script averages the atoms' charges, and gives any maximum of the density on a bond between two like atoms of a non-metal or metalloid to those atoms.", "Electrons between the atoms, as in an electride, count as an atom's unless the density has a maximum there.", "The values leave out spin–orbit coupling."], "values": {"mean_charges_e": {"Zr": 1.72, "Pt": -2.38, "In": 0.09, "Al": 1.8}, "mean_basin_volumes_Å3": {"Zr": 14.3, "Pt": 27.4, "In": 19.4, "Al": 7.2}}, "structure": {"cell": {"a": 3.68, "b": 12.815, "c": 7.256}, "sites": [["Zr", "2a", 0, 0, 0], ["Zr", "4d", 0, 0.1955, 0.387], ["Pt", "2a", 0, 0, 0.5699], ["Pt", "4e", 0.5, 0.1602, 0.1068], ["In", "4e", 0.5, 0.1324, 0.7264], ["Al", "2b", 0.5, 0, 0.3328]], "relaxed_in": "r²SCAN", "starting_structure": "a calculated one from the Open Quantum Materials Database"}, "ground_state": {"method": "r²SCAN", "program": "our DFT code", "energy_above_hull_meV_per_atom": 0, "magnetic_order": "none"}, "run_times": {"this_property": ["Our DFT code, r²SCAN single point with Bader charges (9 atoms, 540 k-points): 61 s on 4 vCPUs (AMD EPYC)."]}}